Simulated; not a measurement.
{"formula": "TlCaPuBr6", "space_group": "P-31c", "property": "effective masses", "method": {"name": "r²SCAN+rVV10 without spin–orbit coupling or phonons, as the bare bands' conductivity masses, averaged over each edge's carriers at 300 K", "program": "The DFT code and BoltzTraP2 26.3.1"}, "notes": ["A carrier's mass is the harmonic mean over directions.", "The distance to the next band is the least at one k-point, among the states within 0.1 eV of the edge.", "The masses are averaged over magnetic domains.", "A density-of-states mass is that of one band with both spins which would hold as many carriers.", "The moments are held in their order, which a real crystal may have lost at 300 K. Another order, even of nearly the same energy, can halve or double a heavy mass.", "Values are capped at 50 mₑ. A heavier mass is only rough, and the interpolation's noise can make it far too light.", "In reality an actinide's 5f bands are much changed by spin–orbit coupling and by correlation, which are left out, so the figures for any edge that is made of them are only a rough guide.", "The remaining notes are on the crystal's structure and ground state.", "A partly filled 5f shell has several states in r²SCAN, and a calculation can end in one that is up to 0.1 eV per atom above the lowest, with another gap and another ranking of the magnetic orders.", "r²SCAN puts the filled 5f levels of plutonium too high and the empty ones too low, so the real gap may be much wider than r²SCAN's, as it was by 1.5 to 2 eV in our tests of three dioxides.", "With spin–orbit coupling a gap in r²SCAN+rVV10 is usually too narrow, so it needn't be nearer the real one than the gap without.", "r²SCAN+rVV10 can choose the wrong magnetic order, or give one to a crystal that really has none."], "caution": "Some of these results are doubtful; see the notes after them.", "structure": {"cell": {"a": 7.478, "c": 13.574}, "sites": [["Tl", "2b", 0, 0, 0], ["Ca", "2c", "1/3", "2/3", 0.25], ["Pu", "2d", "2/3", "1/3", 0.25], ["Br", "12i", 0.0006, 0.3693, 0.6295]], "relaxed_in": "r²SCAN+rVV10", "starting_structure": "a calculated one from the Alexandria database"}, "values": {"electron_mass_mₑ": "over 50", "electron_masses_by_direction_mₑ": {"in the ab plane": 47, "along c": "over 50"}, "electron_density_of_states_mass_mₑ": 13, "effective_density_of_conduction_states_at_300_K_per_cm3": 1.2e+21, "conduction_bottom_at": "M", "distance_to_the_next_conduction_band_of_its_spin_eV": 0.0, "distance_to_the_conduction_bottom_of_the_other_spin_eV": 1.66, "hole_mass_mₑ": "over 50", "hole_masses_by_direction_mₑ": {"in the ab plane": "over 50", "along c": "over 50"}, "hole_density_of_states_mass_mₑ": 22, "effective_density_of_valence_states_at_300_K_per_cm3": 2.6e+21, "valence_top_at": "Γ", "distance_to_the_next_valence_band_of_its_spin_eV": 0.0, "distance_to_the_valence_top_of_the_other_spin_eV": 0.98}, "ground_state": {"method": "r²SCAN+rVV10", "program": "dft", "energy_above_hull_meV_per_atom": 45, "magnetic_order": "ferromagnetic", "kind_of_order_is_decided_in_this_method": false}, "notes_on_the_results": {"notes": ["Electrons, whose edge lies at M: 47.0 mₑ in the ab plane and 110 along c, with a harmonic mean of 58. Their density-of-states mass, that of one band with both spins which would hold as many carriers as all their valleys do, is 12.9 mₑ. At the edge's own wavevector, the next band of its spin lies 0.03 eV higher. Among the states within 0.1 eV of the edge, that vertical distance falls to zero. The other spin's edge lies about 1.66 eV higher.", "The valence band comes within 0.02 eV of its top at M too.", "Holes, whose edge lies at Γ: 3400 mₑ in the ab plane and 3500 along c, with a harmonic mean of 3400. Their band comes within 0.02 eV of that edge at M, where the gap counts as direct. Their density-of-states mass, that of one band with both spins which would hold as many carriers as all their valleys do, is 22.3 mₑ. At the edge's own wavevector, the next band of its spin lies 0.01 eV lower. Among the states within 0.1 eV of the edge, that vertical distance falls to zero. The other spin's edge lies about 0.98 eV lower.", "HSE06 puts a band edge in another valley, so the masses may differ from these.", "The gap of these bands, 1.08 eV, is well under HSE06's, 3.30, so their edges may be other states than the real ones, or have other shapes.", "The interpolation failed our checks on a uniform k-mesh of 96 points, so these masses are from one of 256, with any finer points near the band edges.", "A check of the slopes at some points suggests that the interpolation makes the electrons about 9% too heavy.", "The remaining notes are on the crystal's structure and ground state.", "The ground state's moments on plutonium are the spins alone, without the orbital moments that spin–orbit coupling brings. The real moments on plutonium, and their order, may be quite different, or they may vanish.", "The magnetic order is undecided, since the lowest states are too close to rank with confidence.", "A distortion to a lower symmetry strains the crystal by up to 0.3% and shifts atoms by up to 0.02 Å, which is averaged out in the structure that is given."], "on_the_method": {"known_error": "We have no test on magnets or on bands as narrow as its electrons' and holes', whose masses depend strongly on the functional, and whose real carriers often hop as small polarons."}}, "run_times": {"this_property": ["r²SCAN+rVV10 single point with band energies, 8 runs (18 atoms, 60 k-points, spin-polarised): from 3.0 min (bands at 32 k-points) to 19 min (bands at 320 k-points) on 16 vCPUs, summing to 64 min.", "BoltzTraP2, band interpolation and Boltzmann transport, 2 runs (18 atoms, 10 bands): 3 s (32 irreducible k-points) and 4 s (112 irreducible k-points) on 4 vCPUs (Intel Xeon).", "Together these used 17 vCPU-hours."]}}